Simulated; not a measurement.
{"formula": "Zr2Pd", "space_group": "I4/mmm", "property": "relaxed structure and formation energy", "method": {"name": "r²SCAN", "program": "our DFT code", "known_error": "On alloys and other crystals with few anions or none in our tests, it missed measured formation enthalpies by 0.05 eV per atom and volumes by 1.5% on average."}, "notes": ["A learned potential took the relaxation's first steps, and DFT finished it. No distortion of lower symmetry was looked for, except any that an order of spins or orbitals brings, so the crystal may be unstable against one.", "The hull is built from a list of measured and predicted phases of these elements, in the same method. Most of those were relaxed by a learned potential and then loosely by DFT, which in a few left the potential's cell as it was.", "In our tests the cohesive energies of 22 transition metals missed by 0.4 eV per atom on average, and a compound carries its elements' errors in proportion.", "The states at the Fermi level are averaged over about 0.1 eV."], "values": {"formation_energy_eV_per_atom": -0.49, "energy_above_hull_meV_per_atom": 0, "cohesive_energy_eV_per_atom": 5.65, "band_gap_eV": 0.0, "states_at_fermi_level_per_eV_per_atom": 0.61, "unenhanced_sommerfeld_coefficient_mJ_per_K2_per_mol_of_atoms": 1.44, "density_g_per_cm3": 7.99, "volume_Å3_per_atom": 20.02, "magnetic_order": "none", "dimensions_of_bonding": 3, "is_polar": false, "nearest_neighbours_Å": {"Zr–Pd": 2.9}, "neighbours": {"Zr": "4 Pd at 2.90 Å and 9 Zr (4 at 3.11, 4 at 3.33 and 1 at 3.38 Å)", "Pd": "8 Zr at 2.90 Å and 4 Pd at 3.33 Å"}, "lowest_mixture_of_other_formulas": [{"formula": "Zr3Pd", "space_group": "Cmcm", "share_of_atoms": 0.667, "formation_energy_eV_per_atom": -0.343, "structure_is_from": "Alexandria"}, {"formula": "ZrPd", "space_group": "Cmcm", "share_of_atoms": 0.333, "formation_energy_eV_per_atom": -0.68, "structure_is_from": "the Materials Project"}], "energy_above_that_mixture_meV_per_atom": -35}, "measured": ["Measured at an unlisted temperature: a = 3.309 Å and c = 10.892 Å (Maeland et al., Journal of the Less-Common Metals 129, 77, 1987; COD 1522408). The relaxed volume is 0.7% larger. In the measured cell, the relaxed fractional coordinates put every atom within 0.02 Å of its measured place.", "Measured on Zr2Pd (amorphous): density 7.84 g/cm³ (melt-spun metallic glass, nominal composition).", "Measured on Zr2Pd (amorphous): density 7.97 g/cm³ (melt-spun metallic glass, nominal composition).", "Measured: volume 19.87 Å³/atom (diffraction)."], "structure": {"cell": {"a": 3.333, "c": 10.811}, "sites": [["Zr", "4e", 0, 0, 0.3436], ["Pd", "2a", 0, 0, 0]], "relaxed_in": "r²SCAN", "before_relaxation": {"source": "a measured one from the Crystallography Open Database", "space_group": "I4/mmm", "cell": {"a": 3.309, "c": 10.892}, "sites": [["Zr", "4e", 0, 0, 0.3446], ["Pd", "2a", 0, 0, 0]]}}, "notes_on_the_results": {"notes": ["The formation energy is relative to ω-Zr (lower in r²SCAN than its usual form) and fcc Pd (ferromagnetic in r²SCAN, unlike the real metal; the moments lower it by about 10 meV per atom).", "Only estimates put some other structures of this formula higher, so one may still be lower. They rest partly on a stored DFT result in VASP's r²SCAN, shifted by a fit to the scale of our DFT code's r²SCAN, and partly on a structure that a learned potential relaxed, and DFT didn't. The nearest are in space groups I4/mcm and Fd-3m, and are estimated to lie about 15 and 60 meV per atom higher.", "The relaxed crystal is itself among the listed phases, one from the Materials Project, and the Materials Project or the COD lists a sample in its space group.", "No lower state came from starting with parallel spins."]}, "run_times": {"relaxation_and_ground_state": ["Our DFT code, r²SCAN single point, 4 runs (3 atoms): from 4 s (512 k-points, light settings) to 16 s (512 k-points, spin-polarised, light settings) on 4 vCPUs, summing to 32 s.", "Our DFT code, r²SCAN relaxation (3 atoms, 800 k-points, 6 steps): 23 s on 4 vCPUs (Intel Xeon).", "Our DFT code, r²SCAN relaxation (3 atoms, 3,456 k-points, 5 steps): 36 s on 16 vCPUs (Intel Xeon).", "Our DFT code, r²SCAN single point with band energies (3 atoms, 800 k-points, bands at 313 k-points): 9 s on 4 vCPUs (Intel Xeon).", "Together these used 14 vCPU-minutes."]}}